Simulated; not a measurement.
{"about": "The threshold displacement energy is the least kinetic energy that one atom of a crystal has to be given for a defect to be left behind. It decides which ions and electrons damage the crystal in plasma etching, ion implantation and electron microscopy, and it depends strongly on the direction of the kick.", "case": "O, bonded to 2 Ga and 2 Zn, in InGaZnO4 (layered, Ga/Zn-ordered structure), kicked in one direction (random direction 2, along [0.54 1 0.46], 52° from pointing at a bonded neighbour)", "series": ["Displacing O, bonded to 2 Ga and 2 Zn, in InGaZnO4 (layered, Ga/Zn-ordered structure), as the kick's direction (indexed in axes of about 5.8, 3.3 and 8.6 Å) changes", "Displacing an atom Q, bonded to 2 X and 2 Z, in crystals AXZQ4 of the layered, Ga/Zn-ordered structure, with the kick's direction fixed (random direction 2, along [0.54 1 0.46], 52° from pointing at a bonded neighbour), as the crystal changes"], "method": "Born–Oppenheimer molecular dynamics in r²SCAN, in VASP (plane waves to 400 eV, the PAW files In_d_GW, Ga_d_GW, Zn_GW, O_GW_new, the Γ point alone, no spin, and Gaussian smearing of 0.1 eV), in a cell of 182 atoms at the lattice constants of r²SCAN. One atom of the relaxed crystal is given the kick, and our own velocity Verlet integrator moves the atoms on VASP's forces. Friction on the half of the atoms that lie farthest from the kick stands in for the rest of the crystal. A trajectory ends once every atom is back on a site of its own element, though not necessarily its first one, or once the damage has stopped changing. What is left is then relaxed, and counts as damage if an atom is still out of place and the cell lies over 0.5 eV above the perfect one. The kick is raised in strides of 20%, or more while no atom gets far, and the first stride that leaves damage is halved. Where an atom first went over 1.8 bonds and came back, at under two thirds of the threshold, the kicks 9.5% on either side are tried too. This ordered crystal stands in for the films in chips, which are mostly amorphous.", "limits": "The nuclei are classical and start at rest, with no thermal or zero-point motion, which would blur the threshold. The electrons stay in their lowest state without spin, so excited states and doping play no part. The cell as a whole is neutral, though a vacancy and an interstitial in it can take opposite charges. Damage counts as lasting if it's still there at the end, however small the barrier to its healing, so much of it may not survive at room temperature. A stronger kick doesn't always leave more damage, and a narrow window of damage can be missed between the kicks that were tried, or below them.", "tests_of_the_method": "The cell's size, the friction and the rules for ending a trajectory were tested without DFT, on 180 thresholds in eight classical models of Si, diamond, SiC, GaN, CdTe, quartz and MgO, against longer runs in cells of about 4,000 atoms with no friction, and with the damage relaxed in both. Of the thresholds for any damage, 60% were the same and 86% within 20%, but 8% differed by over a factor of 1.5, and those for a vacancy and an interstitial did about as well. In the same models a search in steps of 9.5% found a lower window of damage in a tenth of the cases, a median 30% lower. The PAW files' errors at short range are from two free atoms' energy in r²SCAN, in VASP at 400 eV, less that with all electrons, in PySCF. Of 24 relaxed vacancy–interstitial pairs that were drawn at random (in Al2O3, AlN, GaAs, Ge, MgO, Si3N4, SiC, SiGe, SiO2), and run for 0.5 ps at about 250 K, 24 lasted. ", "lab_check": "In oxides this method missed its check against measurements. It sets r²SCAN's least threshold for a vacancy and an interstitial, over 10 to 16 directions, against one study's least threshold for each atom, as measured by irradiation with electrons: Al in Al2O3, 16.4 against 18 eV (−9%, Radiation Effects 74, 181 (1983)); O in Al2O3, 21.6 against 76 eV (−72%, Radiation Effects 74, 181 (1983)); O in MgO, 19.7 against 49 eV (−60%, J. Chem. Phys. 90, 807 (1989)). Other measurements for O in Al2O3 run from 40 to 90 eV. The median error is 60%, against a pass mark of 25%. Of the 3 pairs whose measured values differ by a factor of 1.5 or more, 3 are in the right order, against a mark of 80%, and the error in their log ratios is 81% of those ratios' size, against a mark of 50%. That is 3 of the 6 atoms that were planned, and the rest were left out for their cost and their little use in chips. Our damage may be among any element and has to last only a picosecond or less, whereas a measurement is put down to one element, and sees only defects that last far longer. The cause of the miss isn't known. These lowest pairs were each run for 0.5 ps at about 280 K and at 890 K. That of O in Al2O3 healed in one of its two runs, but the next lowest, at 23.7 eV, lasted, as did the other two.", "crystal_in_r²SCAN": {"name": "InGaZnO4 (layered, Ga/Zn-ordered structure)", "axes_in_which_directions_are_indexed_Å": {"a": [5.763, 0.0, 0.001], "b": [0.0, 3.3, 0.0], "c": [0.002, 0.0, 8.599]}, "volume_per_atom_Å³": 11.68, "masses_Da": {"In": 114.82, "Ga": 69.72, "Zn": 65.38, "O": 16.0}, "shortest_distance_between_the_supercell's_images_Å": 13.2, "the_struck_atom's_bonds_Å": {"Ga": [1.88, 2.16], "Zn": [1.97, 1.98]}, "the_struck_atom's_Bader_charge": -1.29, "mean_Bader_charges": {"In": 1.94, "Ga": 1.92, "Zn": 1.32, "O": -1.29}}, "direction": {"name": "random direction 2, along [0.54 1 0.46], 52° from pointing at a bonded neighbour", "unit_vector": [0.516, 0.551, 0.655], "atoms_near_its_line": [{"element": "Zn", "ahead_Å": 0.63, "aside_Å": 1.87}, {"element": "Ga", "ahead_Å": 1.16, "aside_Å": 1.48}, {"element": "O", "ahead_Å": 2.43, "aside_Å": 1.61}, {"element": "O", "ahead_Å": 4.25, "aside_Å": 1.15}, {"element": "In", "ahead_Å": 4.57, "aside_Å": 1.05}]}, "threshold_displacement_energy_in_r²SCAN": {"for_any_lasting_damage": {"eV": 13.7, "between_eV": [13.1, 14.3]}, "for_a_vacancy_and_an_interstitial": {"eV": 13.7, "between_eV": [13.1, 14.3]}, "about": "Each is the middle of the two kicks that it lies between. The second needs an empty site: one that is left over when as many sites as possible are each given an atom of their own, within 0.8 of their shortest bond, or 0.65 for an atom of another element that has a nearer site. The second is usually sought up to three times the first, or 153 eV. The first also counts switched bonds and swapped atoms, if they cost over 0.5 eV. Either counts damage among any of the crystal's elements, and not only the struck one."}, "kicks_tried_in_r²SCAN": [{"kick_eV": 11.9, "outcome": "no damage: the crystal healed", "farthest_move_of_the_struck_atom_Å": 2.74, "most_kinetic_energy_of_another_atom_eV": 0.8, "fs": 117, "steps": 57, "drift_in_energy_as_percent_of_the_kick": -1.1}, {"kick_eV": 13.1, "outcome": "no damage: the crystal healed", "farthest_move_of_the_struck_atom_Å": 3.02, "most_kinetic_energy_of_another_atom_eV": 1.2, "fs": 150, "steps": 65, "drift_in_energy_as_percent_of_the_kick": -1.2}, {"kick_eV": 14.3, "outcome": "damage (empty sites: 1 O; atoms between sites or sharing one: 2 O)", "farthest_move_of_the_struck_atom_Å": 4.23, "most_kinetic_energy_of_another_atom_eV": 0.8, "stored_energy_eV": 5.73, "fs": 448, "steps": 143, "drift_in_energy_as_percent_of_the_kick": -5.4}], "course_of_the_weakest_damaging_kick_in_r²SCAN": {"kick_eV": 14.3, "columns": ["fs", "the struck atom's distance from its site, Å", "its kinetic energy, eV", "the cell's potential energy, eV"], "rows": [[2.57, 0.33, 13.6, 0.71], [4.29, 0.55, 12.53, 1.76], [6.03, 0.76, 11.37, 2.86], [8.78, 1.07, 10.14, 3.82], [12.74, 1.48, 8.81, 4.59], [19.26, 2.08, 5.72, 6.67], [28.82, 2.73, 2.76, 9.55], [42.84, 3.26, 0.55, 9.77], [62.3, 3.44, 0.3, 9.62], [95.16, 4.1, 0.18, 10.3], [140.16, 3.97, 0.2, 10.39], [207.66, 3.98, 0.29, 9.18], [312.66, 3.96, 0.08, 8.87]], "highest_potential_energy": {"eV": 11.27, "as_percent_of_the_kick": 79, "fs": 106.4, "the_struck_atom's_distance_from_its_site_Å": 4.16}, "most_kinetic_energy_of_another_atom": {"element": "O", "eV": 0.84, "fs": 55.8}, "closest_approaches_Å": {"Ga–Ga": 2.83, "Ga–In": 3.32, "Ga–O": 1.56, "Ga–Zn": 2.68, "In–In": 3.12, "In–O": 1.8, "In–Zn": 3.33, "O–O": 1.36, "O–Zn": 1.73, "Zn–Zn": 2.63}, "error_of_the_PAW_files_for_two_free_atoms_that_close_as_percent_of_the_kick": {"Ga–O": 1.1, "In–O": 0.2, "O–O": 0.3, "O–Zn": 0.4}}, "what_it_leaves_in_r²SCAN": {"kick_eV": 14.3, "the_struck_atom_ends": "sharing a site of O with an atom of O, 4.0 Å from its start", "empty_sites": [{"element": "O", "from_the_struck_atom's_site_Å": 0.0}], "atoms_out_of_place": 2, "those_atoms": [{"atom": "the struck O (number 6)", "moved_Å": 4.0, "nearest_site": "O", "from_that_site_Å": 0.74, "from_the_nearest_empty_site_or_its_periodic_image_Å": 4.0, "shares_that_site_with_number": 22, "neighbours_Å": [["O", 1.44], ["Ga", 1.89], ["In", 2.17]]}, {"atom": "another O (number 22)", "moved_Å": 0.73, "nearest_site": "O", "from_that_site_Å": 0.73, "from_the_nearest_empty_site_or_its_periodic_image_Å": 4.81, "shares_that_site_with_number": 6, "neighbours_Å": [["O", 1.44], ["In", 2.12], ["In", 2.12]]}], "atoms_that_took_a_like_atom's_site": 0, "stored_energy_eV": 5.73, "stored_as_percent_of_the_kick": 40}, "energies_by_method": {"about": "Single points in VASP, without spin, on the r²SCAN structures from the kick of 14.3 eV, each less the perfect cell's energy in the same method. They show how far the methods agree on the energies behind the threshold, and aren't thresholds themselves.", "potential_energy_of_its_highest_frame": {"r²SCAN": {"eV": 11.26}, "PBEsol": {"eV": 9.8, "percent_over_r²SCAN": -13.0}, "RPBE": {"eV": 10.72, "percent_over_r²SCAN": -4.8}, "HSE06": {"eV": 11.76, "percent_over_r²SCAN": 4.4}, "with_other_settings": {"r²SCAN on four k-points": {"eV": 12.35, "percent_over_r²SCAN": 9.7}, "r²SCAN at 900 eV, with the PAW files In_d_GW, Ga_d_GW, Zn_sv_GW, O_h_GW": {"eV": 11.24, "percent_over_r²SCAN": -0.2}}, "the_methods_agree_on_its_sign": true}, "energy_stored_in_the_relaxed_damage": {"r²SCAN": {"eV": 5.73}, "PBEsol": {"eV": 5.09, "percent_over_r²SCAN": -11.1}, "RPBE": {"eV": 5.22, "percent_over_r²SCAN": -8.8}, "HSE06": {"eV": 5.8, "percent_over_r²SCAN": 1.3}, "with_other_settings": {"r²SCAN on four k-points": {"eV": 5.98, "percent_over_r²SCAN": 4.4}, "r²SCAN at 900 eV, with the PAW files In_d_GW, Ga_d_GW, Zn_sv_GW, O_h_GW": {"eV": 5.74, "percent_over_r²SCAN": 0.2}}, "the_methods_agree_on_its_sign": true}, "spin": "In r²SCAN, a start from parallel moments on the atoms around the damage finds no lower state with spin."}, "projectiles_from_r²SCAN's_threshold_for_any_damage": {"about": "The least energy with which each could hand a free atom of this element 13.7 eV, in one head-on collision. These aren't a real ion's thresholds: it loses energy on its way in and pushes on several atoms at once, but in a compound can hand on more by way of another element's atom.", "ions_eV": {"H": 61.4, "He": 21.4, "B": 14.2, "F": 13.8, "Ar": 16.8, "As": 23.6, "Xe": 35.4}, "electron_keV": 91.7}, "doubts": ["Some of these results are doubtful; see the notes after them."], "structures": {"about": "Lengths are in Å, positions are Cartesian, and atoms are counted from 0.", "primitive_cell": {"symbols": ["In", "In", "Ga", "Ga", "Zn", "Zn", "O", "O", "O", "O", "O", "O", "O", "O"], "cell": [[5.7629, 0.0, 0.0012], [0.0, 3.3002, 0.0], [-2.0026, 0.0, 8.5986]], "positions": [[1.8802, 1.6501, 4.2999], [4.7616, 0.0, 4.3005], [-0.0501, 1.6501, 7.3654], [3.8104, 1.6501, 1.2344], [2.8194, 0.0, 7.2937], [0.9409, 0.0, 1.3061], [1.958, 1.6501, 0.9223], [1.8024, 1.6501, 7.6775], [3.8109, 1.6501, 3.1772], [-0.0506, 1.6501, 5.4226], [4.7297, 0.0, 1.0303], [-0.9694, 0.0, 7.5695], [0.902, 0.0, 3.2909], [2.8583, 0.0, 5.3089]]}, "struck_atom_of_the_primitive_cell": 6, "supercell_in_primitive_vectors": [[-2, -1, -1], [1, -2, -1], [1, -3, 1]], "struck_atom_of_the_supercell": {"number": 6, "starts_at": [-1.802, -8.25, -7.673]}, "supercell_after_the_kick_of_14.3_eV": {"symbols": ["In", "In", "Ga", "Ga", "Zn", "Zn", "O", "O", "O", "O", "O", "O", "O", "O", "In", "In", "Ga", "Ga", "Zn", "Zn", "O", "O", "O", "O", "O", "O", "O", "O", "In", "In", "Ga", "Ga", "Zn", "Zn", "O", "O", "O", "O", "O", "O", "O", "O", "In", "In", "Ga", "Ga", "Zn", "Zn", "O", "O", "O", "O", "O", "O", "O", "O", "In", "In", "Ga", "Ga", "Zn", "Zn", "O", "O", "O", "O", "O", "O", "O", "O", "In", "In", "Ga", "Ga", "Zn", "Zn", "O", "O", "O", "O", "O", "O", "O", "O", "In", "In", "Ga", "Ga", "Zn", "Zn", "O", "O", "O", "O", "O", "O", "O", "O", "In", "In", "Ga", "Ga", "Zn", "Zn", "O", "O", "O", "O", "O", "O", "O", "O", "In", "In", "Ga", "Ga", "Zn", "Zn", "O", "O", "O", "O", "O", "O", "O", "O", "In", "In", "Ga", "Ga", "Zn", "Zn", "O", "O", "O", "O", "O", "O", "O", "O", "In", "In", "Ga", "Ga", "Zn", "Zn", "O", "O", "O", "O", "O", "O", "O", "O", "In", "In", "Ga", "Ga", "Zn", "Zn", "O", "O", "O", "O", "O", "O", "O", "O", "In", "In", "Ga", "Ga", "Zn", "Zn", "O", "O", "O", "O", "O", "O", "O", "O"], "cell": [[-9.5233, -3.3002, -8.601], [7.7656, -6.6004, -8.5974], [3.7603, -9.9006, 8.5998]], "positions": [[-1.86, -8.23, -4.25], [1.01, -9.9, -4.31], [-3.83, -8.24, -1.23], [-0.16, -8.22, -7.32], [-0.94, -9.88, -1.29], [-2.69, -9.72, -7.32], [-0.56, -4.92, -5.84], [-1.97, -8.24, -0.94], [0.07, -8.21, -5.35], [-3.82, -8.25, -3.16], [0.91, -9.83, -7.56], [-4.75, -9.9, -1.01], [-2.83, -9.86, -5.32], [-0.88, -9.89, -3.28], [-1.98, -4.95, -4.2], [1.09, -6.66, -4.1], [-3.85, -4.94, -1.18], [-0.04, -4.97, -7.66], [-0.94, -6.59, -1.27], [-2.7, -6.79, -7.29], [-1.95, -5.02, -7.88], [-1.99, -4.94, -0.94], [0.77, -4.95, -5.3], [-3.88, -4.95, -3.14], [0.91, -6.62, -7.64], [-4.75, -6.59, -1.01], [-2.87, -6.63, -5.29], [-0.88, -6.55, -3.27], [3.88, -14.86, -4.3], [6.77, -16.5, -4.28], [1.86, -14.88, -1.29], [5.81, -14.85, -7.37], [4.79, -16.56, -1.32], [2.93, -16.49, -7.34], [3.96, -14.83, -7.68], [3.76, -14.86, -1.03], [5.82, -14.85, -5.43], [1.92, -14.89, -3.21], [6.74, -16.49, -7.59], [1.05, -16.63, -1.05], [2.92, -16.48, -5.36], [4.84, -16.53, -3.31], [3.88, -11.55, -4.31], [6.76, -13.21, -4.3], [1.94, -11.55, -1.25], [5.81, -11.54, -7.37], [4.81, -13.18, -1.32], [2.92, -13.19, -7.29], [3.95, -11.52, -7.67], [3.78, -11.54, -0.94], [5.82, -11.55, -5.43], [1.96, -11.54, -3.19], [6.73, -13.19, -7.58], [1.02, -13.18, -1.11], [2.9, -13.2, -5.31], [4.85, -13.21, -3.3], [1.89, -11.57, 4.27], [4.85, -13.13, 4.5], [-0.07, -11.54, 7.37], [3.81, -11.58, 1.26], [2.82, -13.21, 7.3], [0.95, -13.25, 1.32], [1.96, -11.6, 0.96], [1.79, -11.56, 7.67], [3.85, -11.58, 3.21], [-0.04, -11.56, 5.43], [4.7, -13.23, 0.95], [-1.01, -13.18, 7.58], [0.86, -13.21, 3.31], [2.87, -13.23, 5.3], [3.92, -8.27, -4.28], [6.77, -9.91, -4.28], [1.98, -8.26, -1.16], [5.8, -8.26, -7.4], [4.82, -9.91, -1.29], [2.9, -9.86, -7.3], [3.94, -8.22, -7.68], [3.85, -8.23, -0.89], [5.82, -8.29, -5.45], [2.02, -8.31, -3.1], [6.74, -9.9, -7.59], [1.04, -9.91, -0.98], [2.91, -9.9, -5.31], [4.88, -9.92, -3.28], [1.88, -8.26, 4.3], [4.77, -9.89, 4.29], [-0.09, -8.25, 7.38], [3.87, -8.23, 1.24], [2.81, -9.91, 7.28], [0.96, -9.91, 1.3], [2.0, -8.25, 0.94], [1.78, -8.26, 7.68], [3.82, -8.24, 3.18], [-0.05, -8.25, 5.42], [4.73, -9.93, 1.05], [-1.01, -9.9, 7.53], [0.91, -9.9, 3.29], [2.87, -9.91, 5.3], [3.91, -4.95, -4.3], [6.76, -6.63, -4.44], [1.99, -4.96, -1.15], [5.77, -4.96, -7.42], [4.86, -6.59, -1.31], [2.86, -6.61, -7.23], [3.9, -4.96, -7.68], [3.85, -4.96, -0.86], [5.79, -4.96, -5.48], [2.08, -4.95, -3.06], [6.72, -6.61, -7.57], [1.04, -6.61, -1.03], [2.95, -6.64, -5.25], [4.93, -6.6, -3.29], [1.88, -4.96, 4.31], [4.77, -6.59, 4.28], [-0.08, -4.95, 7.38], [3.87, -4.96, 1.23], [2.8, -6.6, 7.28], [0.95, -6.6, 1.32], [1.98, -4.95, 0.93], [1.78, -4.95, 7.67], [3.79, -4.96, 3.18], [-0.05, -4.95, 5.43], [4.81, -6.59, 1.07], [-0.99, -6.6, 7.54], [0.9, -6.6, 3.3], [2.87, -6.61, 5.31], [1.88, -1.65, 4.32], [4.74, -3.31, 4.28], [-0.06, -1.63, 7.38], [3.86, -1.68, 1.23], [2.8, -3.29, 7.31], [0.94, -3.3, 1.34], [1.99, -1.68, 0.91], [1.79, -1.63, 7.66], [3.8, -1.65, 3.18], [-0.06, -1.62, 5.43], [4.81, -3.32, 1.06], [-0.97, -3.28, 7.57], [0.9, -3.3, 3.31], [2.85, -3.3, 5.32], [1.9, 1.65, 4.17], [4.74, 0.01, 4.31], [-0.07, 1.63, 7.06], [3.83, 1.66, 1.21], [2.78, 0.05, 7.31], [0.95, -0.01, 1.25], [1.97, 1.66, 0.94], [1.66, 1.65, 7.68], [3.84, 1.66, 3.15], [-0.05, 1.63, 5.22], [4.73, 0.0, 1.02], [-0.92, 0.08, 7.64], [0.93, -0.04, 3.23], [2.83, 0.03, 5.3], [7.68, -11.52, 4.3], [10.51, -13.19, 4.16], [5.74, -11.55, 7.43], [9.55, -11.53, 1.2], [8.6, -13.23, 7.28], [6.66, -13.21, 1.36], [7.69, -11.55, 0.92], [7.61, -11.58, 7.69], [9.57, -11.51, 3.14], [5.77, -11.48, 5.49], [10.46, -13.2, 1.03], [4.8, -13.2, 7.54], [6.71, -13.16, 3.34], [8.68, -13.2, 5.29], [7.65, -8.23, 4.29], [10.53, -9.88, 4.3], [5.71, -8.24, 7.37], [9.56, -8.21, 1.23], [8.57, -9.9, 7.3], [6.71, -9.87, 1.3], [7.7, -8.2, 0.93], [7.56, -8.24, 7.67], [9.57, -8.24, 3.17], [5.71, -8.23, 5.43], [10.47, -9.87, 1.01], [4.79, -9.9, 7.6], [6.67, -9.88, 3.29], [8.63, -9.88, 5.3]]}}, "notes_on_the_results": {"doubts": ["At 14.3 eV the total energy drifted by -0.8 eV, or 5% of the kick.", "On four k-points, r²SCAN's highest potential energy after the kick of 14.3 eV moves by +1.1 eV (10%), so the thresholds may depend on the k-points and the cell's size. "]}, "run_times": ["r²SCAN relaxation of the crystal's own cell in VASP (14 atoms): 1,549 s on 16 vCPUs (Intel Xeon).", "r²SCAN relaxation in VASP (182 atoms): 1,929 s on 32 vCPUs (Intel Xeon).", "a leg of a r²SCAN trajectory in VASP, 7 runs (182 atoms): 2,730 to 7,387 s each on 32 vCPUs (AMD EPYC).", "r²SCAN relaxation after a trajectory, in VASP (182 atoms): 2,530 s on 32 vCPUs (Intel Xeon).", "single points in VASP (r²SCAN, PBEsol, RPBE), 3 runs (182 atoms): 899 to 1,104 s each on 32 vCPUs (AMD EPYC).", "single point in VASP (r²SCAN), 7 runs (182 atoms): 1,254 to 3,897 s each on 32 vCPUs (AMD EPYC, Intel Xeon).", "single points in VASP (r²SCAN, HSE06), 3 runs (182 atoms): 8,723 to 9,770 s each on 32 vCPUs (AMD EPYC, Intel Xeon).", "r²SCAN single point in VASP, with Bader's charges by critic2 (182 atoms): 679 s on 32 vCPUs (Intel Xeon)."]}